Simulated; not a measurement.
{"formula": "C9H8O4", "space_group": "P-1", "property": "electric field gradients and quadrupole couplings", "method": {"name": "r²SCAN+rVV10", "program": "dft", "known_error": "In our tests on 74 crystals, 83 quadrupole couplings of various elements lay typically 10% from the measured ones, and within 25% four times in five, though small ones can be far off."}, "notes": ["The gradients are for atoms at rest. Vzz is the tensor's principal value of largest size. A coupling is the size of eQVzz/h, for the isotope's tabulated quadrupole moment Q (Stone, IAEA, INDC(NDS)-0833, 2021). A site's number counts its element's sites in the structure's order.", "Our tests had no ²H. Where water or a CH₃, NH₃ or NH₄ group turns, a measured coupling is an average, and can be far smaller.", "The remaining notes are on the crystal's structure and ground state.", "In a crystal of molecules, the gap in r²SCAN+rVV10 was typically 35 to 45% narrower than by G₀W₀ in our tests."], "caution": "Some of these results are doubtful; see the notes after them.", "values": {"sites": {"C1": {"Vzz_1e21_V_per_m2": 5.29, "asymmetry": 0.3}, "C2": {"Vzz_1e21_V_per_m2": -3.27, "asymmetry": 0.99}, "C3": {"Vzz_1e21_V_per_m2": 3.81, "asymmetry": 0.35}, "C4": {"Vzz_1e21_V_per_m2": 3.68, "asymmetry": 0.28}, "C5": {"Vzz_1e21_V_per_m2": 1.28, "asymmetry": 0.68}, "C6": {"Vzz_1e21_V_per_m2": 1.35, "asymmetry": 0.54}, "C7": {"Vzz_1e21_V_per_m2": -4.83, "asymmetry": 0.45}, "C8": {"Vzz_1e21_V_per_m2": 3.31, "asymmetry": 0.26}, "C9": {"Vzz_1e21_V_per_m2": 2.61, "asymmetry": 0.81}, "H1": {"Vzz_1e21_V_per_m2": 2.67, "asymmetry": 0.08, "isotope": "2H", "quadrupole_coupling_size_MHz": 0.185, "highest_NQR_line_MHz": 0.142}, "H2": {"Vzz_1e21_V_per_m2": 2.73, "asymmetry": 0.08, "isotope": "2H", "quadrupole_coupling_size_MHz": 0.189, "highest_NQR_line_MHz": 0.145}, "H3": {"Vzz_1e21_V_per_m2": 2.92, "asymmetry": 0.06, "isotope": "2H", "quadrupole_coupling_size_MHz": 0.202, "highest_NQR_line_MHz": 0.154}, "H4": {"Vzz_1e21_V_per_m2": 2.87, "asymmetry": 0.05, "isotope": "2H", "quadrupole_coupling_size_MHz": 0.199, "highest_NQR_line_MHz": 0.152}, "H5": {"Vzz_1e21_V_per_m2": 2.62, "asymmetry": 0.03, "isotope": "2H", "quadrupole_coupling_size_MHz": 0.181, "highest_NQR_line_MHz": 0.137}, "H6": {"Vzz_1e21_V_per_m2": 2.8, "asymmetry": 0.05, "isotope": "2H", "quadrupole_coupling_size_MHz": 0.194, "highest_NQR_line_MHz": 0.148}, "H7": {"Vzz_1e21_V_per_m2": 2.8, "asymmetry": 0.06, "isotope": "2H", "quadrupole_coupling_size_MHz": 0.194, "highest_NQR_line_MHz": 0.148}, "H8": {"Vzz_1e21_V_per_m2": 2.74, "asymmetry": 0.06, "isotope": "2H", "quadrupole_coupling_size_MHz": 0.19, "highest_NQR_line_MHz": 0.145}, "O1": {"Vzz_1e21_V_per_m2": -15.8, "asymmetry": 0.02, "Vzz_axis": "at 90° to its shortest bond (to C)", "isotope": "17O", "quadrupole_coupling_size_MHz": 9.8, "highest_NQR_line_MHz": 2.94}, "O2": {"Vzz_1e21_V_per_m2": 14.2, "asymmetry": 0.46, "Vzz_axis": "at 35° to its shortest bond (to C)", "isotope": "17O", "quadrupole_coupling_size_MHz": 8.82, "highest_NQR_line_MHz": 2.55}, "O3": {"Vzz_1e21_V_per_m2": -14.2, "asymmetry": 0.03, "Vzz_axis": "at 90° to its shortest bond (to C)", "isotope": "17O", "quadrupole_coupling_size_MHz": 8.76, "highest_NQR_line_MHz": 2.63}, "O4": {"Vzz_1e21_V_per_m2": 15.4, "asymmetry": 0.66, "Vzz_axis": "at 38° to its shortest bond (to C)", "isotope": "17O", "quadrupole_coupling_size_MHz": 9.52, "highest_NQR_line_MHz": 2.66}}}, "structure": {"cell": {"a": 6.366, "b": 7.319, "c": 9.21, "alpha": 89.33, "beta": 86.67, "gamma": 67.57}, "sites": [["C", "2i", 0.0313, 0.4101, 0.2411], ["C", "2i", 0.0479, 0.2974, 0.8811], ["C", "2i", 0.1275, 0.7785, 0.3348], ["C", "2i", 0.1748, 0.6567, 0.1918], ["C", "2i", 0.264, 0.8951, 0.3164], ["C", "2i", 0.2595, 0.4323, 0.2121], ["C", "2i", 0.3706, 0.8526, 0.1824], ["C", "2i", 0.3629, 0.7789, 0.7036], ["C", "2i", 0.4252, 0.3483, 0.3267], ["H", "2i", 0.0308, 0.5623, 0.6456], ["H", "2i", 0.0344, 0.2689, 0.204], ["H", "2i", 0.2749, 0.9996, 0.3943], ["H", "2i", 0.244, 0.8373, 0.6193], ["H", "2i", 0.3359, 0.3653, 0.1064], ["H", "2i", 0.3014, 0.8269, 0.8147], ["H", "2i", 0.3647, 0.3949, 0.4384], ["H", "2i", 0.4868, 0.9101, 0.1274], ["O", "2i", 0.0018, 0.2321, 0.565], ["O", "2i", 0.128, 0.4376, 0.8469], ["O", "2i", 0.1453, 0.1575, 0.9554], ["O", "2i", 0.3279, 0.7179, 0.1049]], "relaxed_in": "r²SCAN+rVV10", "starting_structure": "a measured one from the Crystallography Open Database"}, "ground_state": {"method": "r²SCAN+rVV10", "program": "dft", "energy_above_hull_meV_per_atom": 311, "magnetic_order": "none"}, "notes_on_the_results": {"notes": ["By Löwdin's projections, O1's p orbital along the axis of Vzz holds 1.83 electrons, and the two across it 1.46 each on average; O2's p orbital along the axis of Vzz holds 1.28 electrons, and the two across it 1.69 each on average; O4's p orbital along the axis of Vzz holds 1.26 electrons, and the two across it 1.69 each on average. These counts move charge from anions to cations, so they compare only between sites with like neighbours, and to about 0.03 electron. In our tests such counts followed large changes of a gradient, but not always those of about 10%.", "Where the asymmetry is near 1, Vzz's sign and axis say little.", "The remaining notes are on the crystal's structure and ground state.", "Its volume ends 6% smaller than in the measured structure from which it began. The calculation leaves out thermal and zero-point expansion."]}, "run_times": {"this_property": ["r²SCAN+rVV10 single point with electric field gradients (42 atoms, 120 k-points): 16 s on 16 vCPUs (AMD EPYC).", "r²SCAN+rVV10 single point (42 atoms, 120 k-points): 37 s on 16 vCPUs (Intel Xeon).", "Together these used 14 vCPU-minutes."]}}